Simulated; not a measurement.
{"formula": "Cs3Sb2Br9", "space_group": "P-3m1", "property": "an insulator's quasiparticle gap, as photoemission measures it", "method": {"name": "G₀W₀, starting from the crystal as relaxed in r²SCAN+rVV10", "program": "dft", "settings": {"start": "HSE06"}, "as_run": ["G₀W₀ from HSE06, by the DFT code, on the structure that r²SCAN+rVV10 relaxed in the DFT code, with the screening's full dependence on frequency and without spin–orbit coupling or phonons."], "by_quantity": ["band gap, least direct gap: G₀W₀ from HSE06"], "in_general": "One step of many-body perturbation theory corrects a starting functional's band edges for screened exchange and correlation. Excitons, phonons and spin–orbit coupling, which usually lower absorption edges, are left out. Started from r²SCAN it averaged 0.1 eV above 24 simple solids' measured gaps, and started from HSE06 0.3, scattering by 0.2. From r²SCAN, shallow filled d levels left gaps too narrow, by 1.4 eV in CuCl and 0.5 in ZnO, probably partly because our basis is incomplete. The DFT code calculates the quasiparticle levels. Our own scripts extrapolate them in plane waves and k-points, interpolate the corrections onto the crystal's denser bands, and for heavy atoms may estimate spin–orbit coupling from its effect in r²SCAN."}, "notes": ["G₀W₀ from HSE06, by the DFT code, on the structure that r²SCAN+rVV10 relaxed in the DFT code, with the screening's full dependence on frequency and without spin–orbit coupling or phonons."], "structure": {"cell": {"a": 7.829, "c": 9.668}, "sites": [["Cs", "1a", 0, 0, 0], ["Cs", "2d", "1/3", "2/3", 0.3305], ["Sb", "2d", "1/3", "2/3", 0.8087], ["Br", "3e", 0.5, 0, 0], ["Br", "6i", 0.1676, 0.8324, 0.6602]], "relaxed_in": "r²SCAN+rVV10", "starting_structure": "a measured one from the Crystallography Open Database"}, "values": {"band_gap_by_G₀W₀_from_HSE06_in_eV": 3.36, "least_direct_gap_by_G₀W₀_from_HSE06_in_eV": 3.36, "excess_of_the_least_direct_gap_over_the_band_gap_by_G₀W₀_from_HSE06_in_eV": 0}, "notes_on_the_results": {"notes": ["Band gap by G₀W₀: 3.36 eV, direct, at Γ. Other k-points, in another valley or along a flat band, lie so near an edge in energy that whether the gap is direct is too close to tell. Taken at face value, the conduction band is 0.02 eV higher at a point near k = (0, 0.23, 0.36) than at Γ. Here k is in the reciprocal axes of the conventional cell.", "In HSE06, G₀W₀'s two edge states lie 2.38 eV apart. With bare exact exchange in place of HSE06's exchange and correlation they would lie 7.0 eV apart, so screening takes back 3.6 eV. The quasiparticles' weights Z are 0.80 at the top and 0.81 at the bottom.", "Convergence: 9 k-points, with the screening and the empty bands cut off at 100 eV, give an unconverged 3.15 eV. Extrapolating the mesh, from 6 and 9 points, changes that by −0.01 eV. Extrapolating the basis, by runs with harder PAW files and cutoffs of up to 260 eV on a coarser mesh, from r²SCAN, and by a remainder that is fitted to higher cutoffs in small cells, changes it by +0.22 eV. The numerical error is about ±0.06 eV, mostly from the basis.", "Spin–orbit coupling narrows r²SCAN's gap by 0.13 eV."], "on_the_method": {"caveats": ["The numerical error is about ±0.06 eV, mostly from the basis."], "uncertainty_of_the_calculation": {"band gap": "0.06 eV"}}}, "run_times": {"this_calculation": ["G₀W₀@HSE06 quasiparticle energies with their ground state (14 atoms, 6 k-points, 1,225 bands, 100 eV screening cutoff): 1.8 min on 4 vCPUs (AMD EPYC).", "G₀W₀@HSE06 quasiparticle energies with their ground state (14 atoms, 9 k-points, 1,225 bands, 100 eV screening cutoff): 30 s on 16 vCPUs (AMD EPYC).", "G₀W₀@r²SCAN quasiparticle energies with their ground state, 2 runs (14 atoms, 1 k-point): 15 s (1,225 bands, 100 eV screening cutoff) and 45 s (1,365 bands, 105 eV screening cutoff) on 4 vCPUs (AMD EPYC).", "G₀W₀@r²SCAN quasiparticle energies with their ground state (14 atoms, 1 k-point, 2,581 bands, 165 eV screening cutoff): 25 s on 16 vCPUs (AMD EPYC).", "G₀W₀@r²SCAN quasiparticle energies with their ground state (14 atoms, 1 k-point, 4,996 bands, 260 eV screening cutoff): 68 s on 60 vCPUs (AMD EPYC).", "r²SCAN+rVV10 single point with band energies (14 atoms, 18 k-points, bands at 3 k-points): 6 s on 4 vCPUs (AMD EPYC).", "r²SCAN single point, 2 runs (14 atoms): 11 s (100 k-points) and 16 s (18 k-points) on 4 vCPUs.", "r²SCAN single point with band energies (14 atoms, 18 k-points, bands at 44 k-points): 7 s on 16 vCPUs (Intel Xeon).", "r²SCAN single point with band energies, 3 runs (14 atoms, 18 k-points): from 6 s (bands at 1 k-point) to 29 s (bands at 16 k-points) on 4 vCPUs, summing to 43 s.", "r²SCAN+SOC single point with band energies (14 atoms, 18 k-points, with a search for the band edges over many further k-points): 14 s on 16 vCPUs (AMD EPYC).", "Together these used 1.7 vCPU-hours."]}}